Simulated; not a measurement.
{"material": "amorphous Dy₀.₆Ba₀.₄O₁.₃ on 4H-SiC", "family": "amorphous insulators on GaN and silicon carbide", "design": {"channel": "4H-SiC", "host": "Dy", "guest": "Ba", "share": 0.4, "nitrogen": 0}, "what": "one periodic stack of amorphous Dy₀.₆Ba₀.₄O₁.₃ and 4H-SiC(0001), with two interfaces", "formula": "Ba16Dy24C120H24O64Si120", "method": "Quenched from the melt with the learned potential PET-MAD, and partly relaxed in r²SCAN (our DFT code) with the channel's inner planes held. The barriers use this stack's line-up, HSE06 edges for the channel, and dielectric-dependent PBE0 edges for the vibrating glass. The channel is two mirrored halves, whose backs are capped with hydrogen and face each other across a gap.", "check_against_measurements": {"summary": "Barriers for holes were compared with 18 photoemission values from three groups, mostly of simple oxides on GaN. A change of insulator within one group's values was 0.63 eV off, against 1.03 eV for predicting no change, but among the metal oxides alone it was hardly better than predicting no change. Barriers for electrons failed the same check (1.6 eV off, no better than no change), and oxynitrides, the interface's own dipole and the other properties are unchecked.", "properties": {"barrier for holes": {"bar": "missed, with an error in a change of 0.63 eV, where 0.5 was allowed and predicting no change gives 1.03", "least_change_taken_as_resolved": "0.65 eV"}}, "failed": {"barrier for electrons": "an error in a change of 1.63 eV, against a bar of 0.50 and 1.60 for predicting no change"}}, "known_limit": "Against 12 measured cases on GaN and SiC, ten of this method's conduction edges were within about 0.8 eV, as often high as low. MgO's was about 3 eV too low, and that of an oxide of Al and Ti 1.5 eV too high. So a change in the barrier for electrons between insulators was no better than predicting none. Where our DFT code holds a lanthanide's 4f shell in the core, it uses pslibrary's PAW files with an added f projector. That projector was set by agreement with VASP, so a repeat in VASP isn't wholly independent.", "caveats": ["The learned potential treated Dy as Y. DFT has Dy with its 4f shell in the core, so the edges leave out any 4f levels.", "By our own rule, a cell is partly crystallised if its cations' strongest Bragg peak is over half a perfect crystal's. Glassy ones have 0.15 to 0.4 of it, and some lie between.", "The hybrid's gaps of these glasses can miss those of real films by about 2 eV either way. Silica's is 9.9 eV against a measured 8.9 (Afanas'ev and Stesmans, 2000), and MgO's barriers on GaN are 2.3 eV for holes and 0.1 for electrons, against a measured 1.2 and 2.8 (Supardan and colleagues, 2019)."], "quench_ps": 13.8, "partly_crystallised": false, "strongest_bragg_peak_of_the_cations": 0.399, "barriers_ev": {"electrons": 0.289, "holes": 1.393}, "r2scan_gap_at_one_k_point_ev": 1.366, "largest_force_left_ev_angstrom": 0.202, "structure_from_learned_potential": {"lattice_angstrom": [[9.228, 5.328, 0.0], [-9.228, 5.328, 0.0], [0.0, 0.0, 49.365]], "sites_fractional": [["Si", 0.9994, 0.4984, 0.5572], ["Si", 0.1675, 0.8406, 0.5575], ["Si", 0.0015, 0.0093, 0.5539], ["Si", 0.1676, 0.3374, 0.5565], ["Si", 0.3345, 0.6694, 0.548], ["Si", 0.3326, 0.1736, 0.5544], ["Si", 0.5042, 0.5065, 0.5559], ["Si", 0.671, 0.8341, 0.5544], ["Si", 0.499, 0.0011, 0.5557], ["Si", 0.6612, 0.3306, 0.5555], ["Si", 0.8362, 0.6726, 0.5579], ["Si", 0.8303, 0.1665, 0.5557], ["C", 0.1661, 0.6706, 0.5438], ["C", 0.3334, 0.0031, 0.5432], ["C", 0.1683, 0.1739, 0.5415], ["C", 0.3348, 0.5023, 0.5424], ["C", 0.5024, 0.8364, 0.5423], ["C", 0.5001, 0.3387, 0.5421], ["C", 0.6703, 0.6682, 0.5425], ["C", 0.8321, 0.0023, 0.5416], ["C", 0.6642, 0.1661, 0.5423], ["C", 0.8333, 0.502, 0.5445], ["C", 0.0013, 0.8371, 0.5435], ["C", 0.9999, 0.3342, 0.5433], ["Si", 0.1655, 0.6673, 0.504], ["Si", 0.3331, 0.0007, 0.5046], ["Si", 0.1667, 0.1681, 0.5039], ["Si", 0.3335, 0.4992, 0.5036], ["Si", 0.5012, 0.8347, 0.5034], ["Si", 0.5003, 0.3345, 0.5042], ["Si", 0.6682, 0.6665, 0.5043], ["Si", 0.8333, 0.0005, 0.5039], ["Si", 0.6662, 0.1667, 0.5043], ["Si", 0.833, 0.5003, 0.5052], ["Si", 0.0, 0.8337, 0.5048], ["Si", 0.9995, 0.3329, 0.5048], ["C", 0.1667, 0.5, 0.4915], ["C", 0.3333, 0.8333, 0.4915], ["C", 0.1667, 1.0, 0.4915], ["C", 0.3333, 0.3333, 0.4915], ["C", 0.5, 0.6667, 0.4915], ["C", 0.5, 0.1667, 0.4915], ["C", 0.6667, 0.5, 0.4915], ["C", 0.8333, 0.8333, 0.4915], ["C", 0.6667, 1.0, 0.4915], ["C", 0.8333, 0.3333, 0.4915], ["C", 0.0, 0.6667, 0.4915], ["C", 0.0, 0.1667, 0.4915], ["Si", 0.1667, 0.5, 0.4531], ["Si", 0.3333, 0.8333, 0.4531], ["Si", 0.1667, 1.0, 0.4531], ["Si", 0.3333, 0.3333, 0.4531], ["Si", 0.5, 0.6667, 0.4531], ["Si", 0.5, 0.1667, 0.4531], ["Si", 0.6667, 0.5, 0.4531], ["Si", 0.8333, 0.8333, 0.4531], ["Si", 0.6667, 1.0, 0.4531], ["Si", 0.8333, 0.3333, 0.4531], ["Si", 0.0, 0.6667, 0.4531], ["Si", 0.0, 0.1667, 0.4531], ["C", 0.1667, 0.6667, 0.4403], ["C", 0.3333, 0.0, 0.4403], ["C", 0.1667, 0.1667, 0.4403], ["C", 0.3333, 0.5, 0.4403], ["C", 0.5, 0.8333, 0.4403], ["C", 0.5, 0.3333, 0.4403], ["C", 0.6667, 0.6667, 0.4403], ["C", 0.8333, 0.0, 0.4403], ["C", 0.6667, 0.1667, 0.4403], ["C", 0.8333, 0.5, 0.4403], ["C", 0.0, 0.8333, 0.4403], ["C", 0.0, 0.3333, 0.4403], ["Si", 0.1667, 0.6667, 0.4021], ["Si", 0.3333, 0.0, 0.4021], ["Si", 0.1667, 0.1667, 0.4021], ["Si", 0.3333, 0.5, 0.4021], ["Si", 0.5, 0.8333, 0.4021], ["Si", 0.5, 0.3333, 0.4021], ["Si", 0.6667, 0.6667, 0.4021], ["Si", 0.8333, 0.0, 0.4021], ["Si", 0.6667, 0.1667, 0.4021], ["Si", 0.8333, 0.5, 0.4021], ["Si", 0.0, 0.8333, 0.4021], ["Si", 0.0, 0.3333, 0.4021], ["C", 1.0, 0.5, 0.3895], ["C", 0.1667, 0.8333, 0.3895], ["C", 0.0, 0.0, 0.3895], ["C", 0.1667, 0.3333, 0.3895], ["C", 0.3333, 0.6667, 0.3895], ["C", 0.3333, 0.1667, 0.3895], ["C", 0.5, 0.5, 0.3895], ["C", 0.6667, 0.8333, 0.3895], ["C", 0.5, 1.0, 0.3895], ["C", 0.6667, 0.3333, 0.3895], ["C", 0.8333, 0.6667, 0.3895], ["C", 0.8333, 0.1667, 0.3895], ["Si", 1.0, 0.5, 0.3511], ["Si", 0.1667, 0.8333, 0.3511], ["Si", 0.0, 0.0, 0.3511], ["Si", 0.1667, 0.3333, 0.3511], ["Si", 0.3333, 0.6667, 0.3511], ["Si", 0.3333, 0.1667, 0.3511], ["Si", 0.5, 0.5, 0.3511], ["Si", 0.6667, 0.8333, 0.3511], ["Si", 0.5, 1.0, 0.3511], ["Si", 0.6667, 0.3333, 0.3511], ["Si", 0.8333, 0.6667, 0.3511], ["Si", 0.8333, 0.1667, 0.3511], ["C", 0.1667, 0.6667, 0.3383], ["C", 0.3333, 0.0, 0.3383], ["C", 0.1667, 0.1667, 0.3383], ["C", 0.3333, 0.5, 0.3383], ["C", 0.5, 0.8333, 0.3383], ["C", 0.5, 0.3333, 0.3383], ["C", 0.6667, 0.6667, 0.3383], ["C", 0.8333, 0.0, 0.3383], ["C", 0.6667, 0.1667, 0.3383], ["C", 0.8333, 0.5, 0.3383], ["C", 0.0, 0.8333, 0.3383], ["C", 0.0, 0.3333, 0.3383], ["H", 0.1667, 0.6667, 0.3167], ["H", 0.3333, 0.0, 0.3167], ["H", 0.1667, 0.1667, 0.3167], ["H", 0.3333, 0.5, 0.3167], ["H", 0.5, 0.8333, 0.3167], ["H", 0.5, 0.3333, 0.3167], ["H", 0.6667, 0.6667, 0.3167], ["H", 0.8333, 0.0, 0.3167], ["H", 0.6667, 0.1667, 0.3167], ["H", 0.8333, 0.5, 0.3167], ["H", 0.0, 0.8333, 0.3167], ["H", 0.0, 0.3333, 0.3167], ["Si", 0.0032, 0.5028, 0.9993], ["Si", 0.1638, 0.8341, 0.9995], ["Si", 0.9993, 0.9992, 0.9991], ["Si", 0.1631, 0.3321, 0.9989], ["Si", 0.3371, 0.6716, 0.999], ["Si", 0.3313, 0.1709, 0.9987], ["Si", 0.4985, 0.5021, 0.0085], ["Si", 0.666, 0.8354, 0.9975], ["Si", 0.4986, 0.004, 0.9976], ["Si", 0.6685, 0.3376, 0.9998], ["Si", 0.8315, 0.6659, 0.9987], ["Si", 0.8318, 0.1685, 0.0], ["C", 0.1691, 0.6691, 0.0124], ["C", 0.3322, 0.0034, 0.0116], ["C", 0.1658, 0.1685, 0.0123], ["C", 0.3295, 0.5004, 0.0128], ["C", 0.5013, 0.8379, 0.0116], ["C", 0.4996, 0.3342, 0.0132], ["C", 0.6672, 0.6697, 0.0127], ["C", 0.8321, 0.0005, 0.012], ["C", 0.6647, 0.1685, 0.0122], ["C", 0.8353, 0.5023, 0.0124], ["C", 0.9966, 0.832, 0.0125], ["C", 0.0, 0.3351, 0.0125], ["Si", 0.1672, 0.6675, 0.0506], ["Si", 0.333, 0.0003, 0.0502], ["Si", 0.166, 0.1665, 0.0506], ["Si", 0.3316, 0.4999, 0.0517], ["Si", 0.5004, 0.8351, 0.0502], ["Si", 0.4998, 0.3322, 0.0518], ["Si", 0.6681, 0.6685, 0.0515], ["Si", 0.8328, 0.0, 0.0503], ["Si", 0.6663, 0.1665, 0.0506], ["Si", 0.8344, 0.5006, 0.0507], ["Si", 0.9995, 0.833, 0.0506], ["Si", 0.9998, 0.3333, 0.0507], ["C", 0.1667, 0.5, 0.0636], ["C", 0.3333, 0.8333, 0.0636], ["C", 0.1667, 1.0, 0.0636], ["C", 0.3333, 0.3333, 0.0636], ["C", 0.5, 0.6667, 0.0636], ["C", 0.5, 0.1667, 0.0636], ["C", 0.6667, 0.5, 0.0636], ["C", 0.8333, 0.8333, 0.0636], ["C", 0.6667, 1.0, 0.0636], ["C", 0.8333, 0.3333, 0.0636], ["C", 0.0, 0.6667, 0.0636], ["C", 0.0, 0.1667, 0.0636], ["Si", 0.1667, 0.5, 0.102], ["Si", 0.3333, 0.8333, 0.102], ["Si", 0.1667, 1.0, 0.102], ["Si", 0.3333, 0.3333, 0.102], ["Si", 0.5, 0.6667, 0.102], ["Si", 0.5, 0.1667, 0.102], ["Si", 0.6667, 0.5, 0.102], ["Si", 0.8333, 0.8333, 0.102], ["Si", 0.6667, 1.0, 0.102], ["Si", 0.8333, 0.3333, 0.102], ["Si", 0.0, 0.6667, 0.102], ["Si", 0.0, 0.1667, 0.102], ["C", 0.1667, 0.6667, 0.1148], ["C", 0.3333, 0.0, 0.1148], ["C", 0.1667, 0.1667, 0.1148], ["C", 0.3333, 0.5, 0.1148], ["C", 0.5, 0.8333, 0.1148], ["C", 0.5, 0.3333, 0.1148], ["C", 0.6667, 0.6667, 0.1148], ["C", 0.8333, 0.0, 0.1148], ["C", 0.6667, 0.1667, 0.1148], ["C", 0.8333, 0.5, 0.1148], ["C", 0.0, 0.8333, 0.1148], ["C", 0.0, 0.3333, 0.1148], ["Si", 0.1667, 0.6667, 0.153], ["Si", 0.3333, 0.0, 0.153], ["Si", 0.1667, 0.1667, 0.153], ["Si", 0.3333, 0.5, 0.153], ["Si", 0.5, 0.8333, 0.153], ["Si", 0.5, 0.3333, 0.153], ["Si", 0.6667, 0.6667, 0.153], ["Si", 0.8333, 0.0, 0.153], ["Si", 0.6667, 0.1667, 0.153], ["Si", 0.8333, 0.5, 0.153], ["Si", 0.0, 0.8333, 0.153], ["Si", 0.0, 0.3333, 0.153], ["C", 1.0, 0.5, 0.1657], ["C", 0.1667, 0.8333, 0.1657], ["C", 0.0, 0.0, 0.1657], ["C", 0.1667, 0.3333, 0.1657], ["C", 0.3333, 0.6667, 0.1657], ["C", 0.3333, 0.1667, 0.1657], ["C", 0.5, 0.5, 0.1657], ["C", 0.6667, 0.8333, 0.1657], ["C", 0.5, 1.0, 0.1657], ["C", 0.6667, 0.3333, 0.1657], ["C", 0.8333, 0.6667, 0.1657], ["C", 0.8333, 0.1667, 0.1657], ["Si", 1.0, 0.5, 0.204], ["Si", 0.1667, 0.8333, 0.204], ["Si", 0.0, 0.0, 0.204], ["Si", 0.1667, 0.3333, 0.204], ["Si", 0.3333, 0.6667, 0.204], ["Si", 0.3333, 0.1667, 0.204], ["Si", 0.5, 0.5, 0.204], ["Si", 0.6667, 0.8333, 0.204], ["Si", 0.5, 1.0, 0.204], ["Si", 0.6667, 0.3333, 0.204], ["Si", 0.8333, 0.6667, 0.204], ["Si", 0.8333, 0.1667, 0.204], ["C", 0.1667, 0.6667, 0.2168], ["C", 0.3333, 0.0, 0.2168], ["C", 0.1667, 0.1667, 0.2168], ["C", 0.3333, 0.5, 0.2168], ["C", 0.5, 0.8333, 0.2168], ["C", 0.5, 0.3333, 0.2168], ["C", 0.6667, 0.6667, 0.2168], ["C", 0.8333, 0.0, 0.2168], ["C", 0.6667, 0.1667, 0.2168], ["C", 0.8333, 0.5, 0.2168], ["C", 0.0, 0.8333, 0.2168], ["C", 0.0, 0.3333, 0.2168], ["H", 0.1667, 0.6667, 0.2385], ["H", 0.3333, 0.0, 0.2385], ["H", 0.1667, 0.1667, 0.2385], ["H", 0.3333, 0.5, 0.2385], ["H", 0.5, 0.8333, 0.2385], ["H", 0.5, 0.3333, 0.2385], ["H", 0.6667, 0.6667, 0.2385], ["H", 0.8333, 0.0, 0.2385], ["H", 0.6667, 0.1667, 0.2385], ["H", 0.8333, 0.5, 0.2385], ["H", 0.0, 0.8333, 0.2385], ["H", 0.0, 0.3333, 0.2385], ["O", 0.1899, 0.7153, 0.9191], ["Ba", 0.8163, 0.4638, 0.6234], ["O", 0.1915, 0.2196, 0.7347], ["O", 0.7363, 0.2665, 0.852], ["Dy", 0.1209, 0.4739, 0.6847], ["O", 0.3247, 0.9716, 0.7366], ["O", 0.4893, 0.2605, 0.8283], ["O", 0.838, 0.6846, 0.5916], ["O", 0.2629, 0.1151, 0.6377], ["O", 0.0064, 0.0036, 0.9666], ["O", 0.6376, 0.3078, 0.5879], ["O", 0.9862, 0.8185, 0.7729], ["O", 0.7716, 0.5268, 0.7253], ["Dy", 0.2821, 0.4437, 0.8764], ["Ba", 0.5496, 0.2847, 0.7508], ["Dy", 0.1508, 0.007, 0.7488], ["O", 0.621, 0.1219, 0.6409], ["O", 0.0054, 0.2207, 0.8509], ["Dy", 0.8526, 0.1922, 0.8137], ["O", 0.8743, 0.9606, 0.6361], ["O", 0.9593, 0.9447, 0.7178], ["Ba", 0.5618, 0.6847, 0.8166], ["O", 0.5028, 0.5181, 0.5888], ["O", 0.0087, 0.0344, 0.586], ["Ba", 0.9489, 0.1985, 0.7382], ["O", 0.9379, 0.4797, 0.8107], ["Dy", 0.0822, 0.0942, 0.8777], ["O", 0.0151, 0.5108, 0.9661], ["O", 0.7922, 0.9607, 0.8051], ["O", 0.8172, 0.6539, 0.9659], ["O", 0.106, 0.9991, 0.8404], ["Ba", 0.3364, 0.7487, 0.7379], ["O", 0.1086, 0.3107, 0.9071], ["Dy", 0.1983, 0.5235, 0.936], ["Ba", 0.994, 0.2611, 0.6284], ["O", 0.3064, 0.2465, 0.8715], ["O", 0.0249, 0.5141, 0.6512], ["Dy", 0.8503, 0.9561, 0.6821], ["Dy", 0.9812, 0.1474, 0.9405], ["Ba", 0.7435, 0.729, 0.7436], ["O", 0.6608, 0.3462, 0.9673], ["O", 0.7837, 0.6629, 0.8308], ["O", 0.526, 0.7636, 0.6352], ["Ba", 0.3155, 0.425, 0.7633], ["Dy", 0.1515, 0.505, 0.8178], ["O", 0.1602, 0.3375, 0.9657], ["Dy", 0.4725, 0.1463, 0.6151], ["Dy", 0.9314, 0.867, 0.8125], ["O", 0.6965, 0.2227, 0.7863], ["Ba", 0.27, 0.2397, 0.6871], ["O", 0.5178, 0.2582, 0.6974], ["O", 0.56, 0.4365, 0.6392], ["O", 0.6628, 0.8207, 0.9652], ["O", 0.8078, 0.1261, 0.9112], ["Dy", 0.4967, 0.6843, 0.6778], ["O", 0.3315, 0.4606, 0.8314], ["O", 0.2654, 0.4384, 0.6517], ["Ba", 0.9601, 0.5564, 0.7609], ["O", 0.1675, 0.8449, 0.5908], ["Dy", 0.9786, 0.6499, 0.9388], ["O", 0.3407, 0.1902, 0.9658], ["O", 0.818, 0.1573, 0.5883], ["Dy", 0.9194, 0.3226, 0.8806], ["Dy", 0.2744, 0.2303, 0.8239], ["O", 0.8584, 0.437, 0.9143], ["O", 0.3467, 0.6604, 0.9665], ["O", 0.3068, 0.7011, 0.686], ["Dy", 0.3497, 0.3568, 0.6187], ["O", 0.1074, 0.4837, 0.7295], ["Ba", 0.5308, 0.8507, 0.9273], ["O", 0.723, 0.7033, 0.6671], ["O", 0.4943, 0.1326, 0.9129], ["O", 0.4859, 0.5255, 0.7078], ["O", 0.1102, 0.9668, 0.9092], ["O", 0.4016, 0.9589, 0.852], ["Dy", 0.6482, 0.4841, 0.6886], ["O", 0.4969, 0.0126, 0.9643], ["Dy", 0.6705, 0.9802, 0.6166], ["Dy", 0.5046, 0.1697, 0.8677], ["O", 0.0645, 0.307, 0.7913], ["O", 0.8325, 0.1761, 0.9669], ["O", 0.6671, 0.8271, 0.5869], ["O", 0.6059, 0.5106, 0.7828], ["O", 0.3086, 0.673, 0.7898], ["Dy", 0.7022, 0.2271, 0.9363], ["O", 0.1547, 0.8315, 0.9666], ["O", 0.3301, 0.1825, 0.5871], ["O", 0.9814, 0.211, 0.6836], ["O", 0.4001, 0.5716, 0.9114], ["Dy", 0.0669, 0.9484, 0.6165], ["O", 0.187, 0.3571, 0.5893], ["O", 0.2804, 0.1433, 0.7841], ["O", 0.6378, 0.8906, 0.7001], ["Ba", 0.1567, 0.7804, 0.8703], ["Dy", 0.6674, 0.6791, 0.6212], ["Ba", 0.487, 0.0211, 0.6871], ["O", 0.1359, 0.5265, 0.8637], ["Ba", 0.5368, 0.4787, 0.9444], ["O", 0.4935, 0.986, 0.5891], ["Dy", 0.715, 0.4357, 0.8178], ["Ba", 0.2462, 0.6592, 0.6193], ["O", 0.012, 0.5019, 0.5897], ["Dy", 0.289, 0.0112, 0.9382], ["Ba", 0.4283, 0.0094, 0.8017]]}, "structure_after_r2scan": {"lattice_angstrom": [[9.228, 5.328, 0.0], [-9.228, 5.328, 0.0], [0.0, 0.0, 49.365]], "sites_fractional": [["Si", 0.9968, 0.4956, 0.5579], ["Si", 0.1719, 0.8401, 0.5574], ["Si", 0.002, 0.0069, 0.5546], ["Si", 0.1682, 0.3366, 0.557], ["Si", 0.3349, 0.6668, 0.5473], ["Si", 0.3321, 0.1731, 0.5538], ["Si", 0.5055, 0.5033, 0.5556], ["Si", 0.6707, 0.829, 0.5543], ["Si", 0.5012, 0.9938, 0.554], ["Si", 0.6536, 0.3201, 0.5559], ["Si", 0.8365, 0.6682, 0.5582], ["Si", 0.83, 0.1634, 0.5568], ["C", 0.166, 0.668, 0.5442], ["C", 0.3361, 0.0027, 0.5431], ["C", 0.1666, 0.1715, 0.5416], ["C", 0.3354, 0.5001, 0.5425], ["C", 0.5032, 0.8307, 0.5409], ["C", 0.4993, 0.3361, 0.5416], ["C", 0.6716, 0.6651, 0.5424], ["C", 0.8327, 1.0, 0.5422], ["C", 0.6658, 0.1623, 0.5421], ["C", 0.8294, 0.4961, 0.5452], ["C", 0.0029, 0.835, 0.5441], ["C", 0.9994, 0.3322, 0.544], ["Si", 0.1656, 0.6668, 0.504], ["Si", 0.3336, 0.0009, 0.5045], ["Si", 0.1661, 0.1678, 0.5041], ["Si", 0.3337, 0.499, 0.5035], ["Si", 0.5014, 0.8334, 0.5028], ["Si", 0.5006, 0.3344, 0.5041], ["Si", 0.6685, 0.6659, 0.5044], ["Si", 0.8335, 0.0003, 0.5043], ["Si", 0.6668, 0.1663, 0.5043], ["Si", 0.8316, 0.4986, 0.5056], ["Si", 0.0004, 0.8336, 0.5051], ["Si", 0.999, 0.3321, 0.5052], ["C", 0.1667, 0.5, 0.4915], ["C", 0.3333, 0.8333, 0.4915], ["C", 0.1667, 1.0, 0.4915], ["C", 0.3333, 0.3333, 0.4915], ["C", 0.5, 0.6667, 0.4915], ["C", 0.5, 0.1667, 0.4915], ["C", 0.6667, 0.5, 0.4915], ["C", 0.8333, 0.8333, 0.4915], ["C", 0.6667, 1.0, 0.4915], ["C", 0.8333, 0.3333, 0.4915], ["C", 0.0, 0.6667, 0.4915], ["C", 0.0, 0.1667, 0.4915], ["Si", 0.1667, 0.5, 0.4531], ["Si", 0.3333, 0.8333, 0.4531], ["Si", 0.1667, 1.0, 0.4531], ["Si", 0.3333, 0.3333, 0.4531], ["Si", 0.5, 0.6667, 0.4531], ["Si", 0.5, 0.1667, 0.4531], ["Si", 0.6667, 0.5, 0.4531], ["Si", 0.8333, 0.8333, 0.4531], ["Si", 0.6667, 1.0, 0.4531], ["Si", 0.8333, 0.3333, 0.4531], ["Si", 0.0, 0.6667, 0.4531], ["Si", 0.0, 0.1667, 0.4531], ["C", 0.1667, 0.6667, 0.4403], ["C", 0.3333, 0.0, 0.4403], ["C", 0.1667, 0.1667, 0.4403], ["C", 0.3333, 0.5, 0.4403], ["C", 0.5, 0.8333, 0.4403], ["C", 0.5, 0.3333, 0.4403], ["C", 0.6667, 0.6667, 0.4403], ["C", 0.8333, 0.0, 0.4403], ["C", 0.6667, 0.1667, 0.4403], ["C", 0.8333, 0.5, 0.4403], ["C", 0.0, 0.8333, 0.4403], ["C", 0.0, 0.3333, 0.4403], ["Si", 0.1667, 0.6667, 0.4021], ["Si", 0.3333, 0.0, 0.4021], ["Si", 0.1667, 0.1667, 0.4021], ["Si", 0.3333, 0.5, 0.4021], ["Si", 0.5, 0.8333, 0.4021], ["Si", 0.5, 0.3333, 0.4021], ["Si", 0.6667, 0.6667, 0.4021], ["Si", 0.8333, 0.0, 0.4021], ["Si", 0.6667, 0.1667, 0.4021], ["Si", 0.8333, 0.5, 0.4021], ["Si", 0.0, 0.8333, 0.4021], ["Si", 0.0, 0.3333, 0.4021], ["C", 1.0, 0.5, 0.3895], ["C", 0.1667, 0.8333, 0.3895], ["C", 0.0, 0.0, 0.3895], ["C", 0.1667, 0.3333, 0.3895], ["C", 0.3333, 0.6667, 0.3895], ["C", 0.3333, 0.1667, 0.3895], ["C", 0.5, 0.5, 0.3895], ["C", 0.6667, 0.8333, 0.3895], ["C", 0.5, 1.0, 0.3895], ["C", 0.6667, 0.3333, 0.3895], ["C", 0.8333, 0.6667, 0.3895], ["C", 0.8333, 0.1667, 0.3895], ["Si", 1.0, 0.5, 0.3511], ["Si", 0.1667, 0.8333, 0.3511], ["Si", 0.0, 0.0, 0.3511], ["Si", 0.1667, 0.3333, 0.3511], ["Si", 0.3333, 0.6667, 0.3511], ["Si", 0.3333, 0.1667, 0.3511], ["Si", 0.5, 0.5, 0.3511], ["Si", 0.6667, 0.8333, 0.3511], ["Si", 0.5, 1.0, 0.3511], ["Si", 0.6667, 0.3333, 0.3511], ["Si", 0.8333, 0.6667, 0.3511], ["Si", 0.8333, 0.1667, 0.3511], ["C", 0.1667, 0.6667, 0.3383], ["C", 0.3333, 0.0, 0.3383], ["C", 0.1667, 0.1667, 0.3383], ["C", 0.3333, 0.5, 0.3383], ["C", 0.5, 0.8333, 0.3383], ["C", 0.5, 0.3333, 0.3383], ["C", 0.6667, 0.6667, 0.3383], ["C", 0.8333, 0.0, 0.3383], ["C", 0.6667, 0.1667, 0.3383], ["C", 0.8333, 0.5, 0.3383], ["C", 0.0, 0.8333, 0.3383], ["C", 0.0, 0.3333, 0.3383], ["H", 0.1667, 0.6667, 0.3167], ["H", 0.3333, 0.0, 0.3167], ["H", 0.1667, 0.1667, 0.3167], ["H", 0.3333, 0.5, 0.3167], ["H", 0.5, 0.8333, 0.3167], ["H", 0.5, 0.3333, 0.3167], ["H", 0.6667, 0.6667, 0.3167], ["H", 0.8333, 0.0, 0.3167], ["H", 0.6667, 0.1667, 0.3167], ["H", 0.8333, 0.5, 0.3167], ["H", 0.0, 0.8333, 0.3167], ["H", 0.0, 0.3333, 0.3167], ["Si", 0.0031, 0.5026, 0.999], ["Si", 0.165, 0.8331, 0.9999], ["Si", 0.9992, 0.9976, 0.9992], ["Si", 0.16, 0.3288, 0.9993], ["Si", 0.3358, 0.6683, 0.9988], ["Si", 0.3295, 0.1687, 0.999], ["Si", 0.4973, 0.4998, 0.0104], ["Si", 0.6647, 0.8337, 0.9973], ["Si", 0.4967, 0.002, 0.9978], ["Si", 0.6678, 0.3374, 0.9996], ["Si", 0.8346, 0.6656, 0.9989], ["Si", 0.8299, 0.1684, 0.0003], ["C", 0.1693, 0.6679, 0.0123], ["C", 0.3317, 0.0022, 0.0119], ["C", 0.1646, 0.1667, 0.0126], ["C", 0.3286, 0.4978, 0.0128], ["C", 0.5002, 0.8358, 0.0114], ["C", 0.4987, 0.3327, 0.0133], ["C", 0.6668, 0.6676, 0.0123], ["C", 0.8313, 0.9995, 0.0116], ["C", 0.663, 0.1676, 0.0122], ["C", 0.8352, 0.5011, 0.0124], ["C", 0.9977, 0.8317, 0.0127], ["C", 0.9985, 0.3344, 0.0126], ["Si", 0.1674, 0.6674, 0.0505], ["Si", 0.3326, 0.9999, 0.0503], ["Si", 0.1655, 0.1658, 0.0506], ["Si", 0.3309, 0.4992, 0.0519], ["Si", 0.5001, 0.8348, 0.05], ["Si", 0.4996, 0.3317, 0.052], ["Si", 0.6682, 0.6682, 0.0516], ["Si", 0.8325, 0.9999, 0.0501], ["Si", 0.6661, 0.1665, 0.0505], ["Si", 0.8348, 0.5002, 0.0505], ["Si", 0.9997, 0.8327, 0.0506], ["Si", 0.9993, 0.3331, 0.0506], ["C", 0.1667, 0.5, 0.0636], ["C", 0.3333, 0.8333, 0.0636], ["C", 0.1667, 1.0, 0.0636], ["C", 0.3333, 0.3333, 0.0636], ["C", 0.5, 0.6667, 0.0636], ["C", 0.5, 0.1667, 0.0636], ["C", 0.6667, 0.5, 0.0636], ["C", 0.8333, 0.8333, 0.0636], ["C", 0.6667, 1.0, 0.0636], ["C", 0.8333, 0.3333, 0.0636], ["C", 0.0, 0.6667, 0.0636], ["C", 0.0, 0.1667, 0.0636], ["Si", 0.1667, 0.5, 0.102], ["Si", 0.3333, 0.8333, 0.102], ["Si", 0.1667, 1.0, 0.102], ["Si", 0.3333, 0.3333, 0.102], ["Si", 0.5, 0.6667, 0.102], ["Si", 0.5, 0.1667, 0.102], ["Si", 0.6667, 0.5, 0.102], ["Si", 0.8333, 0.8333, 0.102], ["Si", 0.6667, 1.0, 0.102], ["Si", 0.8333, 0.3333, 0.102], ["Si", 0.0, 0.6667, 0.102], ["Si", 0.0, 0.1667, 0.102], ["C", 0.1667, 0.6667, 0.1148], ["C", 0.3333, 0.0, 0.1148], ["C", 0.1667, 0.1667, 0.1148], ["C", 0.3333, 0.5, 0.1148], ["C", 0.5, 0.8333, 0.1148], ["C", 0.5, 0.3333, 0.1148], ["C", 0.6667, 0.6667, 0.1148], ["C", 0.8333, 0.0, 0.1148], ["C", 0.6667, 0.1667, 0.1148], ["C", 0.8333, 0.5, 0.1148], ["C", 0.0, 0.8333, 0.1148], ["C", 0.0, 0.3333, 0.1148], ["Si", 0.1667, 0.6667, 0.153], ["Si", 0.3333, 0.0, 0.153], ["Si", 0.1667, 0.1667, 0.153], ["Si", 0.3333, 0.5, 0.153], ["Si", 0.5, 0.8333, 0.153], ["Si", 0.5, 0.3333, 0.153], ["Si", 0.6667, 0.6667, 0.153], ["Si", 0.8333, 0.0, 0.153], ["Si", 0.6667, 0.1667, 0.153], ["Si", 0.8333, 0.5, 0.153], ["Si", 0.0, 0.8333, 0.153], ["Si", 0.0, 0.3333, 0.153], ["C", 1.0, 0.5, 0.1657], ["C", 0.1667, 0.8333, 0.1657], ["C", 0.0, 0.0, 0.1657], ["C", 0.1667, 0.3333, 0.1657], ["C", 0.3333, 0.6667, 0.1657], ["C", 0.3333, 0.1667, 0.1657], ["C", 0.5, 0.5, 0.1657], ["C", 0.6667, 0.8333, 0.1657], ["C", 0.5, 1.0, 0.1657], ["C", 0.6667, 0.3333, 0.1657], ["C", 0.8333, 0.6667, 0.1657], ["C", 0.8333, 0.1667, 0.1657], ["Si", 1.0, 0.5, 0.204], ["Si", 0.1667, 0.8333, 0.204], ["Si", 0.0, 0.0, 0.204], ["Si", 0.1667, 0.3333, 0.204], ["Si", 0.3333, 0.6667, 0.204], ["Si", 0.3333, 0.1667, 0.204], ["Si", 0.5, 0.5, 0.204], ["Si", 0.6667, 0.8333, 0.204], ["Si", 0.5, 1.0, 0.204], ["Si", 0.6667, 0.3333, 0.204], ["Si", 0.8333, 0.6667, 0.204], ["Si", 0.8333, 0.1667, 0.204], ["C", 0.1667, 0.6667, 0.2168], ["C", 0.3333, 0.0, 0.2168], ["C", 0.1667, 0.1667, 0.2168], ["C", 0.3333, 0.5, 0.2168], ["C", 0.5, 0.8333, 0.2168], ["C", 0.5, 0.3333, 0.2168], ["C", 0.6667, 0.6667, 0.2168], ["C", 0.8333, 0.0, 0.2168], ["C", 0.6667, 0.1667, 0.2168], ["C", 0.8333, 0.5, 0.2168], ["C", 0.0, 0.8333, 0.2168], ["C", 0.0, 0.3333, 0.2168], ["H", 0.1667, 0.6667, 0.2385], ["H", 0.3333, 0.0, 0.2385], ["H", 0.1667, 0.1667, 0.2385], ["H", 0.3333, 0.5, 0.2385], ["H", 0.5, 0.8333, 0.2385], ["H", 0.5, 0.3333, 0.2385], ["H", 0.6667, 0.6667, 0.2385], ["H", 0.8333, 0.0, 0.2385], ["H", 0.6667, 0.1667, 0.2385], ["H", 0.8333, 0.5, 0.2385], ["H", 0.0, 0.8333, 0.2385], ["H", 0.0, 0.3333, 0.2385], ["O", 0.2051, 0.7104, 0.9197], ["Ba", 0.7868, 0.3955, 0.6237], ["O", 0.2079, 0.1748, 0.7351], ["O", 0.7245, 0.2461, 0.8538], ["Dy", 0.1139, 0.43, 0.6853], ["O", 0.3314, 0.9335, 0.7366], ["O", 0.4731, 0.2212, 0.8277], ["O", 0.8455, 0.6833, 0.592], ["O", 0.2319, 0.0735, 0.6361], ["O", 0.0061, 0.999, 0.9667], ["O", 0.6086, 0.2742, 0.5874], ["O", 0.9838, 0.7616, 0.771], ["O", 0.7706, 0.4819, 0.7248], ["Dy", 0.2803, 0.4108, 0.8786], ["Ba", 0.5501, 0.2405, 0.7483], ["Dy", 0.1486, 0.9563, 0.7486], ["O", 0.574, 0.0816, 0.6384], ["O", 0.9802, 0.1687, 0.8531], ["Dy", 0.8609, 0.1494, 0.814], ["O", 0.8497, 0.9243, 0.6353], ["O", 0.9497, 0.9078, 0.7193], ["Ba", 0.5687, 0.6315, 0.8159], ["O", 0.5067, 0.5103, 0.5887], ["O", 0.0101, 0.0289, 0.5871], ["Ba", 0.9591, 0.1507, 0.7386], ["O", 0.9358, 0.4124, 0.8102], ["Dy", 0.068, 0.0524, 0.88], ["O", 0.017, 0.5148, 0.9659], ["O", 0.801, 0.917, 0.8032], ["O", 0.8273, 0.6583, 0.966], ["O", 0.0913, 0.9558, 0.8434], ["Ba", 0.3439, 0.7087, 0.7382], ["O", 0.1023, 0.2824, 0.9075], ["Dy", 0.1904, 0.511, 0.9361], ["Ba", 0.0028, 0.2166, 0.6286], ["O", 0.2904, 0.2031, 0.8731], ["O", 0.0046, 0.4563, 0.652], ["Dy", 0.8395, 0.9142, 0.6828], ["Dy", 0.9709, 0.1397, 0.9419], ["Ba", 0.7388, 0.6813, 0.744], ["O", 0.6574, 0.3483, 0.9672], ["O", 0.7967, 0.6195, 0.8268], ["O", 0.5178, 0.7387, 0.6352], ["Ba", 0.3185, 0.3846, 0.7636], ["Dy", 0.1576, 0.4651, 0.8188], ["O", 0.1514, 0.3296, 0.9661], ["Dy", 0.4159, 0.0768, 0.6102], ["Dy", 0.9448, 0.8303, 0.8105], ["O", 0.6877, 0.181, 0.7889], ["Ba", 0.2726, 0.2047, 0.6862], ["O", 0.5212, 0.2252, 0.6952], ["O", 0.5619, 0.4355, 0.6403], ["O", 0.6584, 0.8133, 0.9648], ["O", 0.7971, 0.1145, 0.9124], ["Dy", 0.4865, 0.6411, 0.6767], ["O", 0.3308, 0.4213, 0.8338], ["O", 0.2666, 0.4124, 0.653], ["Ba", 0.9597, 0.5092, 0.761], ["O", 0.1865, 0.8554, 0.591], ["Dy", 0.9943, 0.6678, 0.938], ["O", 0.3376, 0.1857, 0.9663], ["O", 0.8142, 0.1521, 0.5898], ["Dy", 0.9132, 0.296, 0.8809], ["Dy", 0.2511, 0.1838, 0.8249], ["O", 0.8791, 0.4344, 0.9142], ["O", 0.3448, 0.6489, 0.9664], ["O", 0.2978, 0.66, 0.686], ["Dy", 0.359, 0.3467, 0.618], ["O", 0.1128, 0.4365, 0.7305], ["Ba", 0.5175, 0.8484, 0.9268], ["O", 0.7287, 0.6815, 0.6684], ["O", 0.4946, 0.122, 0.9134], ["O", 0.4899, 0.4908, 0.7075], ["O", 0.0904, 0.9125, 0.911], ["O", 0.3972, 0.9294, 0.8543], ["Dy", 0.6512, 0.4542, 0.6878], ["O", 0.4913, 0.0086, 0.9646], ["Dy", 0.6564, 0.9591, 0.6163], ["Dy", 0.4935, 0.1429, 0.8683], ["O", 0.082, 0.254, 0.796], ["O", 0.8272, 0.1773, 0.9672], ["O", 0.6638, 0.8151, 0.5866], ["O", 0.5927, 0.4548, 0.7808], ["O", 0.3098, 0.6242, 0.7894], ["Dy", 0.7055, 0.234, 0.9361], ["O", 0.1602, 0.8314, 0.967], ["O", 0.3251, 0.1843, 0.5864], ["O", 0.9852, 0.1719, 0.6842], ["O", 0.3961, 0.5531, 0.9123], ["Dy", 0.0342, 0.9042, 0.6155], ["O", 0.1912, 0.3606, 0.5898], ["O", 0.2358, 0.0582, 0.7882], ["O", 0.6268, 0.8513, 0.6993], ["Ba", 0.1508, 0.7455, 0.871], ["Dy", 0.6697, 0.6668, 0.6217], ["Ba", 0.4735, 0.9768, 0.6857], ["O", 0.1345, 0.4893, 0.8641], ["Ba", 0.5516, 0.5175, 0.9483], ["O", 0.4917, 0.9569, 0.5865], ["Dy", 0.7098, 0.3756, 0.817], ["Ba", 0.226, 0.6189, 0.6221], ["O", 0.0045, 0.5014, 0.5904], ["Dy", 0.2939, 0.0114, 0.939], ["Ba", 0.421, 0.9724, 0.8035]]}, "definitions": "The barrier for holes is the channel's valence edge less the insulator's, and that for electrons is the insulator's conduction edge less the channel's. By our own rule, the glass's valence edge passes over one filled level for every 20 anions, which in oxides usually puts it 0.2 to 0.7 eV under the highest, and with nitrogen can put it further. Its conduction edge passes over up to as many empty levels that are spread over fewer than ten atoms.", "run_times": ["r²SCAN and HSE06 on the channel's crystal in our DFT code (8 atoms): 8 s on 16 vCPUs (Intel Xeon).", "melt, quench and vibrations of the glass with PET-MAD, 6 runs (92 atoms): 1,595 to 1,650 s each on 4 vCPUs (AMD EPYC).", "r²SCAN relaxation of the glass in our DFT code, 6 runs (92 atoms): 220 to 432 s each on 16 vCPUs (Intel Xeon).", "levels of the glass in our DFT code, once with HSE06 and twice with dielectric-dependent PBE0, 6 runs (92 atoms): 389 to 775 s each on 16 vCPUs (Intel Xeon).", "melt and quench of the insulator on the channel with PET-MAD, 10 runs (272 atoms): 1,109 to 1,597 s each on 16 vCPUs (AMD EPYC).", "r²SCAN relaxation of the stack in our DFT code, 10 runs (368 atoms): 346 to 741 s each on 16 vCPUs (Intel Xeon)."]}